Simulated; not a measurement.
{"material": "amorphous Ta₇₅La₁₉Zn₆ oxide", "nominal_atomic_percent": {"La": 5.9, "O": 68.94, "Ta": 23.29, "Zn": 1.86}, "how_its_cells_were_made": "The learned potential PET-MAD-S 1.6 cooled 6 melts of about 103 atoms (starting temperature 4200 to 4500 K) at 92 to 98 K/ps, with its pressure corrected to DFT's, to 45% of their starting temperature, and then to 300 K in a few ps. VASP, in r²SCAN+rVV10 without spin, then relaxed each glass's atoms and volume at 0 K. Springs kept the hot anions from pairing. So fast a quench leaves more disorder than a real glass has, and the composition may really crystallise or unmix.", "cell": "Number 1 of 5. One cell's values scatter about the glass's.", "atoms_in_the_cell": {"La": 6, "O": 71, "Ta": 24, "Zn": 2}, "structure": {"method": "A learned potential's quench, last relaxed in r²SCAN+rVV10 by our DFT code.", "cubic_cell_side_angstrom": 11.157, "positions_angstrom": {"La": [[5.43, 3.88, 5.28], [6.3, 0.94, 8.18], [2.86, 0.7, 5.52], [6.05, 8.86, 0.12], [0.62, 9.65, 0.81], [2.05, 2.99, 1.57]], "O": [[4.21, 1.45, 1.02], [9.28, 0.26, 3.32], [2.28, 3.17, 6.35], [7.96, 7.71, 6.42], [1.94, 5.55, 5.11], [9.28, 6.57, 0.78], [4.51, 2.21, 3.88], [6.17, 6.05, 5.35], [10.07, 9.97, 5.91], [8.08, 1.75, 6.66], [4.81, 11.0, 9.84], [5.13, 10.15, 1.83], [0.7, 4.55, 3.23], [5.43, 8.34, 3.89], [5.97, 7.12, 8.21], [8.28, 4.37, 1.69], [6.67, 0.04, 3.53], [6.44, 6.39, 0.38], [7.76, 10.38, 6.86], [7.91, 10.46, 0.86], [11.05, 10.97, 7.99], [0.93, 10.84, 4.56], [2.09, 3.96, 9.01], [8.59, 8.78, 4.25], [9.91, 7.91, 7.79], [10.64, 7.24, 4.26], [8.14, 6.0, 9.23], [7.49, 8.19, 2.17], [10.96, 2.34, 8.57], [9.83, 9.2, 2.08], [6.72, 3.96, 10.72], [1.96, 10.46, 10.02], [9.13, 1.86, 0.9], [4.71, 2.11, 6.8], [0.64, 0.82, 2.0], [3.51, 9.62, 5.04], [8.68, 0.6, 8.86], [6.89, 1.35, 10.49], [0.69, 7.82, 6.4], [10.53, 0.06, 10.58], [5.54, 5.46, 2.82], [9.85, 2.77, 3.64], [4.65, 2.59, 9.45], [4.35, 4.75, 7.62], [0.41, 7.8, 10.17], [9.58, 4.09, 10.42], [4.11, 7.34, 6.56], [4.1, 5.92, 10.27], [2.82, 5.69, 2.08], [1.4, 2.28, 4.1], [1.09, 2.17, 10.71], [2.3, 6.99, 8.16], [0.89, 4.62, 0.23], [10.49, 4.21, 5.89], [0.3, 7.14, 1.97], [2.57, 7.7, 4.09], [4.08, 8.39, 9.56], [3.51, 0.02, 3.29], [7.84, 4.32, 6.49], [2.38, 9.11, 1.94], [7.45, 3.03, 4.22], [4.31, 3.93, 0.87], [2.5, 1.21, 8.27], [6.51, 2.17, 1.82], [4.42, 7.67, 1.53], [2.52, 9.75, 7.29], [11.1, 5.4, 8.59], [10.31, 1.51, 5.77], [8.33, 6.21, 3.59], [7.29, 9.34, 9.27], [5.19, 9.95, 7.5]], "Ta": [[2.62, 8.25, 6.05], [11.1, 0.93, 3.7], [4.16, 6.49, 8.45], [5.48, 2.6, 0.01], [4.67, 5.89, 0.99], [6.77, 8.88, 7.59], [8.67, 0.55, 10.81], [9.83, 8.18, 5.82], [9.46, 7.4, 2.59], [8.88, 3.08, 5.55], [1.53, 6.31, 3.23], [0.19, 3.81, 9.77], [9.45, 0.28, 7.04], [0.38, 7.17, 8.4], [3.84, 9.22, 3.06], [6.49, 6.8, 3.72], [5.11, 0.89, 2.65], [3.55, 10.03, 8.96], [8.32, 2.77, 2.41], [1.0, 3.93, 5.11], [3.36, 3.05, 8.04], [8.1, 5.31, 10.89], [0.83, 0.81, 9.31], [8.05, 10.03, 2.9]], "Zn": [[0.05, 6.3, 0.23], [7.6, 5.98, 7.38]]}}, "density": {"method": "The volume that VASP's r²SCAN+rVV10 gave after the learned potential's quench.", "known_error": "It was 4% from the measured density (root mean square) in 45 oxide glasses and dense films.", "g_per_cm3": 7.7}, "thermal_conductivity": {"method": "Calculated by the harmonic theory of Allen and Feldman, in r²SCAN+rVV10 without spin, by our plane-wave PAW DFT code. That relaxed the cell's atoms again at its volume, to 0.003 eV/Å, and found its force constants by perturbation theory, at 500 eV and Γ. They were interpolated to 4×4×4 wavevectors, with the long-ranged forces of the Born charges. A mode's diffusivity sums its couplings to the others by the heat flux, and we gave that sum's delta function a Gaussian's standard deviation of 1 meV, which is four spacings of the lower half of the modes. The modes have Bose–Einstein statistics, and the structure is frozen at every temperature. Anharmonicity, the long free paths of sound waves, any electrons' heat and a film's interfaces are left out.", "known_error": "It usually reads low, and it failed its check on films. For about 55 bulk oxide glasses at room temperature, it gave a median 0.8 of the measured value, and 0.65 to 1.1 for eight in ten. About a quarter of those were measured as diffusivities, which we multiplied by our own heat capacities. For 19 oxide and nitride films the median was 0.8 too, but that range was 0.5 to 1.6, and it predicted the changes between one laboratory's films no better than assuming none. In–Zn and In–Ga–Zn oxides read 0.45 to 0.75, and no oxide of Hf or Zr could be checked. Other temperatures are nearly unchecked, and the cold values can be much lower still, as Si₃N₄'s was at 100 K.", "at_300_k_w_per_m_k": 0.728, "along_x_y_and_z_at_300_k_w_per_m_k": [0.753, 0.688, 0.744], "by_temperature_w_per_m_k": {"100 K": 0.389, "150 K": 0.517, "200 K": 0.61, "250 K": 0.678, "300 K": 0.728, "400 K": 0.793, "500 K": 0.83, "600 K": 0.853}}, "dielectric_response": {"method": "Perturbation theory in r²SCAN+rVV10 by our DFT code, on a shifted 2×2×2 mesh, with the ions' part from the harmonic modes at Γ. One soft mode can dominate that part in a cell.", "known_error": "These weren't themselves checked against measurements. In 356 oxide cells both constants were a median 2% above those of a method in VASP, whose static constant erred by about 25% against measured oxides. That one was 1.6 to 1.8 times too high for five of nine films with much La or Zr, and only 0.4 to 0.6 of the four highest measured constants, those of Nb₂O₅, SrTa₂O₆, LaLuO₃ and a bismuth borate.", "electronic_dielectric_constant": 4.4, "static_dielectric_constant": 21.6, "mean_born_charges_e": {"La": 4.41, "O": -2.49, "Ta": 6.05, "Zn": 2.39}}, "notes_on_the_results": {"remarks": ["One melt gave no relaxation. The relaxation stalled."]}, "run_times": ["r²SCAN+rVV10 relaxation, perturbation theory with a field and Allen–Feldman sums in our DFT code (103 atoms): 713 s on 16 vCPUs (AMD EPYC)."]}